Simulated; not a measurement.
{"formula": "Ca4P2Se", "space_group": "Fd-3m", "property": "band gap", "method": {"name": "HSE06, without phonons or spin–orbit coupling, but for the values that name the coupling", "program": "dft", "known_error": "In our tests on 150 semiconductors to which it gave 1 to 4 eV, HSE06 missed the measured gap by 0.3 eV on average, and was up to about 1 eV too narrow in ionic ones."}, "values": {"band_gap_eV": 2.0, "gap_type": "direct", "valence_top_at": "Γ", "conduction_bottom_at": "Γ", "least_direct_gap_eV": 2.0, "band_gap_with_spin_orbit_eV": 2.0}, "structure": {"origin_choice": 2, "cell": {"a": 12.003}, "sites": [["Ca", "32e", 0.2355, 0.2355, 0.2355], ["P", "16c", 0, 0, 0], ["Se", "8b", 0.375, 0.375, 0.375]], "relaxed_in": "r²SCAN+rVV10", "starting_structure": "a calculated one from the Alexandria database"}, "ground_state": {"method": "r²SCAN+rVV10", "program": "dft", "energy_above_hull_meV_per_atom": 96, "band_gap_eV": 1.59, "magnetic_order": "none"}, "notes_on_the_results": {"notes": ["The valence bands are as high at L, to within 0.01 eV.", "Spin–orbit coupling doesn't change the gap in r²SCAN on this structure, and so is taken not to change HSE06's."]}, "run_times": {"this_property": ["HSE06 single point with band energies (14 atoms, 3×3×3 k-mesh, bands at 3 k-points): 26 s on 16 vCPUs (AMD EPYC).", "r²SCAN single point, 2 runs (14 atoms): 8 s (3×3×3 k-mesh) and 13 s (5×5×5 k-mesh) on 4 vCPUs (AMD EPYC).", "r²SCAN single point with band energies, 2 runs (14 atoms, 3×3×3 k-mesh): 12 s (bands at 12 k-points) and 17 s (bands at 22 k-points) on 4 vCPUs (AMD EPYC).", "r²SCAN+SOC single point with band energies (14 atoms, 3×3×3 k-mesh, with a search for the band edges over many further k-points): 13 s on 16 vCPUs (AMD EPYC).", "Together these used 14 vCPU-minutes.", "Of these, the runs added for a study of the band edges with spin–orbit coupling (methods run: r²SCAN, r²SCAN+SOC) used 6.8 vCPU-minutes.", "A calculation may also rest on runs that weren't added for it."]}}